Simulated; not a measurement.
{"series": "Core levels after adsorption of the compounds MMe3 on TiN(111), with a full layer of O in the places of the next N, and H on one O in three", "what_changes": "the central atom M", "about": "These values are gathered from the members' own records, and the series may have further members that aren't given here. A pair of members is compared in the methods that have both. The methods disagree on it if two put it in opposite orders, each by more than any stated margin, and it's otherwise too close to tell if one is within that margin. Signs are counted likewise. A percentage is null where the mean size is within the margin. Agreement between methods doesn't show that they're right.", "quantities": [{"quantity": "shift of the named atom's line from the free molecule's, in eV", "methods_and_checks": ["Plane-wave PAW DFT in VASP 6.6.1, as the difference of total energies with and without a core hole, corrected on a surface for the hole's periodic images. Each functional takes the same structure, which r²SCAN+rVV10 in our DFT code relaxed, mostly from a learned potential's proposal. Each element's binding energies are tied to one measured line, so the functionals' agreement on their size shows little, and it's their changes between members that test them. The runs have a frozen core, and on our test molecules r²SCAN's 2p shifts of Al, Si, P and S were on average 6 to 7% larger than all-electron PySCF's, by up to 0.6 eV, and some metals' were off by as large a share or more. A small shift whose initial- and final-state parts nearly cancel can be off by a larger one. A member with unlike atoms of an element gives the sort that its note names. Unless the quantity names an element, that atom can be of another element from one member to the next, as the one that binds comes first. Outside metals each face has its own zero, its vacuum level, so a change of binding energy between faces includes that of their potentials, and spectra wouldn't show it as it stands. Members can differ in their site and coverage, and their own records have the known errors."], "members": [{"member": "AlMe3", "note": "2p3/2 of Al in AlMe3, bonded to 3 C, and to O of the surface; counted from free AlMe3's Al bonded to 3 C; its sort is unchecked against measurements", "r²SCAN": -3.16, "RPBE": -3.24, "PBEsol": -3.18}, {"member": "GaMe3", "note": "2p3/2 of Ga in GaMe3, bonded to 3 C, and to O of the surface; counted from free GaMe3's Ga bonded to 3 C; its own record has a doubt; its sort is unchecked against measurements. With a hole in every cell the work function is under 2 eV, so the species probably draws too many electrons.", "r²SCAN": -2.88, "RPBE": -2.96, "PBEsol": -2.89}, {"member": "InMe3", "note": "3d5/2 of In in InMe3, bonded to 3 C, and to O of the surface; counted from free InMe3's In bonded to 3 C; its own record has a doubt; its sort is unchecked against measurements. With a hole in every cell the work function is under 2 eV, so the species probably draws too many electrons.", "r²SCAN": -2.61, "RPBE": -2.68, "PBEsol": -2.62}], "agreement": {"margin": 0.1, "all methods": {"on_each_member's_sign": {"agree": 3, "disagree": 0}, "on_each_pair's_order": {"agree": 3, "disagree": 0}}, "RPBE against r²SCAN": {"on_each_member's_sign": {"agree": 3, "disagree": 0}, "on_each_pair's_order": {"agree": 3, "disagree": 0}, "mean_difference": -0.0767, "mean_absolute_difference_as_percent_of_the_mean_size": 2.7, "mean_absolute_difference_in_changes_between_members_as_percent_of_their_mean_size": 1.8}, "PBEsol against r²SCAN": {"on_each_member's_sign": {"agree": 3, "disagree": 0}, "on_each_pair's_order": {"agree": 3, "disagree": 0}, "mean_difference": -0.0133, "mean_absolute_difference_as_percent_of_the_mean_size": 0.5, "mean_absolute_difference_in_changes_between_members_as_percent_of_their_mean_size": 1.8}}}, {"quantity": "C 1s binding energy from the Fermi level, in eV", "methods_and_checks": ["Plane-wave PAW DFT in VASP 6.6.1, as the difference of total energies with and without a core hole, corrected on a surface for the hole's periodic images. Each functional takes the same structure, which r²SCAN+rVV10 in our DFT code relaxed, mostly from a learned potential's proposal. Each element's binding energies are tied to one measured line, so the functionals' agreement on their size shows little, and it's their changes between members that test them. The runs have a frozen core, and on our test molecules r²SCAN's 2p shifts of Al, Si, P and S were on average 6 to 7% larger than all-electron PySCF's, by up to 0.6 eV, and some metals' were off by as large a share or more. A small shift whose initial- and final-state parts nearly cancel can be off by a larger one. A member with unlike atoms of an element gives the sort that its note names. Unless the quantity names an element, that atom can be of another element from one member to the next, as the one that binds comes first. Outside metals each face has its own zero, its vacuum level, so a change of binding energy between faces includes that of their potentials, and spectra wouldn't show it as it stands. Members can differ in their site and coverage, and their own records have the known errors."], "members": [{"member": "AlMe3", "note": "1s of C in AlMe3, bonded to 3 H and Al; its own record has a doubt; its sort is unchecked against measurements. With a hole in every cell the work function is under 2 eV, so the species probably draws too many electrons.", "r²SCAN": 283.57, "RPBE": 283.67, "PBEsol": 283.64}, {"member": "GaMe3", "note": "1s of C in GaMe3, bonded to 3 H and Ga; its own record has a doubt; its sort is unchecked against measurements. With a hole in every cell the work function is under 2 eV, so the species probably draws too many electrons.", "r²SCAN": 284.02, "RPBE": 284.12, "PBEsol": 284.09}, {"member": "InMe3", "note": "1s of C in InMe3, bonded to 3 H and In; its own record has a doubt; its sort is unchecked against measurements. With a hole in every cell the work function is under 2 eV, so the species probably draws too many electrons.", "r²SCAN": 284.05, "RPBE": 284.13, "PBEsol": 284.13}], "agreement": {"margin": 0.1, "all methods": {"on_each_member's_sign": {"agree": 3, "disagree": 0}, "on_each_pair's_order": {"agree": 2, "disagree": 0, "too_close_to_tell": 1}}, "RPBE against r²SCAN": {"on_each_member's_sign": {"agree": 3, "disagree": 0}, "on_each_pair's_order": {"agree": 2, "disagree": 0, "too_close_to_tell": 1}, "mean_difference": 0.0933, "mean_absolute_difference_as_percent_of_the_mean_size": 0.0, "mean_absolute_difference_in_changes_between_members_as_percent_of_their_mean_size": 4.2}, "PBEsol against r²SCAN": {"on_each_member's_sign": {"agree": 3, "disagree": 0}, "on_each_pair's_order": {"agree": 2, "disagree": 0, "too_close_to_tell": 1}, "mean_difference": 0.0733, "mean_absolute_difference_as_percent_of_the_mean_size": 0.0, "mean_absolute_difference_in_changes_between_members_as_percent_of_their_mean_size": 2.1}}}]}